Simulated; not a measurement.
{"formula": "RhPd2Pt", "space_group": "P4/mmm", "property": "magnetic ground state among collinear orders", "method": {"name": "r²SCAN", "program": "dft", "known_error": "On metals with no moment on V to Ni or in an f shell in our tests, it told rightly whether a magnet has a net moment or is an antiferromagnet in 4 of 7, gave moments to 7 of 18 that have no magnetic order, and made weak magnets' moments several times too large. Its competing phases and elements may have used any of our builds. Put on one zero, their energies agreed within 0.13 meV per atom in nine of ten, but about one magnetic run in fifty ended in another state."}, "notes": ["The moments are spins alone, and a site's is that within a sphere whose radius is about 0.4 of its atom's shortest bond.", "The values with spin–orbit coupling rest on a further run, with no atom moved and the spins started along c. All the others leave it out.", "The magnetic orders were compared without spin–orbit coupling, which is strong on Rh, and can change which is lowest.", "r²SCAN can give a metal moments that are too large, or that the real one lacks, and can choose the wrong order."], "caution": "Some of these results are doubtful; see the notes after them.", "structure": {"cell": {"a": 2.737, "c": 7.918}, "sites": [["Rh", "1a", 0, 0, 0], ["Pd", "2h", 0.5, 0.5, 0.2437], ["Pt", "1b", 0, 0, 0.5]], "relaxed_in": "r²SCAN", "starting_structure": "a calculated one from the Alexandria database"}, "values": {"magnetic_order": "ferromagnetic", "kind_of_order_is_decided_in_this_method": true, "net_moment_μB_per_formula_unit": 2.29, "magnetisation_T": 0.45, "site_moments_μB": {"Rh": 1.24, "Pd": 0.44, "Pt": 0.25}, "spin_polarisation_at_fermi_level_percent": -11, "with_spin_orbit": {"sizes_of_spin_moments_μB": {"Rh": 1.21, "Pd": 0.41, "Pt": 0.23}, "net_spin_moment_μB_per_formula_unit": 2.18}, "without_it_on_the_same_k_points": {"sizes_of_spin_moments_μB": {"Rh": 1.26, "Pd": 0.45, "Pt": 0.26}, "net_spin_moment_μB_per_formula_unit": 2.33}, "list_of_orders": [{"order": "parallel spins", "energy_meV_per_magnetic_atom": 0}, {"order": "spins opposed in all of the Pd–Pd pairs at 4.06 Å", "energy_meV_per_magnetic_atom": 11.7}, {"order": "no moments", "energy_meV_per_magnetic_atom": 95}]}, "ground_state": {"method": "r²SCAN", "program": "dft", "energy_above_hull_meV_per_atom": 48}, "notes_on_the_results": {"notes": ["By their coarse meshes of k-points, the list's energies can be several meV off.", "The polarisation is averaged over about 0.1 eV, and is negative since it favours the minority spin.", "This is the lowest state found from 15 collinear starts. The list's distances and energies, per Rh, are from rougher runs with fewer k-points, on the structure relaxed from parallel spins. With the two compared states relaxed and with the full k-points, the best other state lies 13.5 meV per Rh higher."]}}